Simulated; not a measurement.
{"formula": "Sr2InTaO6", "space_group": "I4/m", "property": "point defect", "of": {"defect": "La on Sr's site"}, "method": {"name": "HSE06 supercell at one k-point, with the atoms held where r²SCAN left them after a search in PBEsol, and corrected for its size", "program": "VASP 6.6.1, with our DFT code for the band gap and the permittivities, and pydefect 0.10.1 for the correction"}, "notes": ["Charges from +1 to −1 were calculated, in a supercell of 60 atoms whose images lie 9.9 Å apart. There, at one mean-value k-point, away from Γ, VASP relaxed twelve defect structures with PBEsol, and then, with r²SCAN, the best at each charge that the defect held. A relaxation stops, often at its first step in the second functional, once it is predicted to gain under 4 meV more in the first or 8 meV in the second, and that gain is counted. One that runs out of steps may have up to 50 meV left. The size correction (after Kumagai and Oba) uses a static permittivity of 20 to 28 by axis.", "This La has its usual valence at a charge of +1, so at −1 the last electrons may be trapped on the host's atoms beside it. Only the nearest neighbours are listed, so longer bonds may be left out.", "In such a compound of Ta, HSE06's gap may be too wide as well as too narrow, and the levels' depths err with it.", "The remaining notes are on the crystal's structure and ground state.", "A real form can lie above another if it is made at high pressure or temperature. DFT can also misrank two forms, as r²SCAN puts rutile above anatase, and hcp Co above bcc.", "In a wide-gap oxide of Ti, V, Nb, Ta, Mo or W, the gap in r²SCAN is typically 0 to 15% below the measured edge of absorption, by our tests."], "caution": "Some of these results are doubtful; see the notes after them.", "structure": {"cell": {"a": 5.707, "c": 8.248}, "sites": [["Sr", "4d", 0, 0.5, 0.25], ["In", "2a", 0, 0, 0], ["Ta", "2b", 0, 0, 0.5], ["O", "4e", 0, 0, 0.2596], ["O", "8h", 0.2063, 0.3144, 0]], "relaxed_in": "r²SCAN", "starting_structure": "a calculated one from the Materials Project"}, "values": {"host_band_gap_eV": 5.9, "stable_charges": [1, -1], "transition_levels": [{"charges": "+1/-1", "above_valence_band_eV": 4.83, "below_conduction_band_eV": 1.06}]}, "ground_state": {"method": "r²SCAN", "program": "our DFT code", "energy_above_hull_meV_per_atom": 7, "magnetic_order": "none"}, "notes_on_the_results": {"notes": ["The perfect crystal gains by a distortion that a defect or a carrier set off in another calculation, so it is probably unstable at 0 K, and these numbers are for the undistorted form.", "VASP then ran HSE06 on four of the defect's structures and on the perfect cell, with the atoms held. Those are the states that were stable in r²SCAN or might become so, with any other spin that lay lowest in PBEsol but that neither of the two could hold, and the hybrid hasn't tested any other charge. The valence-band top is the perfect cell's highest level, moved by r²SCAN's step from its k-point to the true top, and the gap of 5.9 eV is HSE06's by our DFT code. These values leave out spin–orbit coupling, which narrows the ground state's gap by 0.04 eV.", "As the Fermi level rises through the gap, the defect's charge goes from +1 to −1. (+1/−1) lies 4.83 eV above the valence-band top and 1.06 eV below the conduction-band bottom. It takes more than one electron at once (negative U), and there the charge 0 lies 0.53 eV higher.", "Counting from the valence-band top, the study from r²SCAN's energies, in the same gap, has (+1/−1) at 4.90 eV.", "At a charge of +1, it has 8 O at 2.51 to 2.84 Å, where Sr had 8 O at 2.60 to 2.85 Å. At a charge of −1, it has 7 O at 2.37 to 2.91 Å, where Sr had 8 O at 2.60 to 2.85 Å (of which 1 O is now 2.90 Å away), and 3 O atoms have moved 0.9 to 1.1 Å off their sites.", "At a charge of −1 at least one starting structure didn't settle, or rearranged the whole cell, and is left out. Where La has a partly filled d or f shell, its levels are less sure, since its structures and spins come from semilocal functionals, and a hybrid too can misplace such a shell.", "The remaining notes are on the crystal's structure and ground state.", "The crystal lies 7 meV per atom above another structure of this formula, a measured one (COD 1544359) in space group P2_1/c."], "on_the_method": {"known_error": "Twenty donors' levels were 0.13 eV from measured ones on average, but the eight deeper than 0.1 eV were 0.3 off and the worst 1.2."}}, "run_times": {"this_property": ["Our DFT code, HSE06 single point with band energies (10 atoms, 4×4×4 k-mesh, bands at 3 k-points): 43 s on 16 vCPUs (AMD EPYC).", "Our DFT code, r²SCAN single point with band energies (10 atoms, 5×5×5 k-mesh, bands at 4 k-points): 7 s on 4 vCPUs (AMD EPYC).", "Our DFT code, r²SCAN DFPT Γ-point phonons, permittivity and Born charges with their ground state (10 atoms, 4×4×4 k-mesh, further k-points of its own for the field's response): 16 s on 16 vCPUs (AMD EPYC).", "pydefect, finite-size charge corrections, 21 runs: 2 to 4 s each on 4 vCPUs, summing to 60 s.", "Its runs, timed or not, include those on the perfect crystal, and the semilocal search for the defect's structures."]}}